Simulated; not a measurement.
{"property": "hyperfine couplings of a paramagnetic defect, as ESR and ENDOR would see them", "host": "monoclinic HfO₂", "formula": "HfO2", "defect": "C on a site of O next to Si on a site of Hf", "symbol": "C_O–Si_Hf", "charge": 1, "spin_S": "1/2", "lies_on": "site 1 of O's 2 kinds (4 Hf at a mean 2.20 Å in the crystal)", "method": "Every coupling is calculated by DFT, and not measured, in the plane-wave PAW program VASP 6.6.1 (a patched build), with the tensors as in Szász, Hornos, Marsman and Gali (Phys. Rev. B 88, 075202). Each is under its method's name: the screened hybrid HSE06; DD-PBE0, an unscreened hybrid with a share of 1/ε∞ = 0.22 of exact exchange (with ε∞ from r²SCAN in our DFT code); the meta-GGA r²SCAN; or the GGA PBEsol. With less exact exchange a trapped carrier tends to spread further. The cell has 144 sites, on r²SCAN's lattice from our DFT code, with the Γ point alone, a cutoff of 400 eV and the PAW files C, Hf_sv, O and Si_GW. The starting structure and the spin came from an earlier search over sites, shapes and spins, in r²SCAN and HSE06 in our DFT code. HSE06 relaxed it at that spin, aiming at forces under 0.05 eV/Å. Each method was then made self-consistent at that one structure and spin, from HSE06's orbitals. The contact term includes VASP's perturbative term for the core's polarisation at C and O, which VASP finds with a GGA's potential in every method. It leaves out the frozen core's polarisation at Hf and Si. No quadrupole coupling is given for Hf, as the field gradient there depends too much on the PAW file or on spin–orbit coupling. The calculation is scalar-relativistic, with no spin–orbit coupling, and so has no g shift and no orbital term. It has no vibrations either. Nuclear spins, moments and abundances are from EasySpin's table, after Stone (IAEA INDC(NDS)-0658 and 0650).", "lab_check": "For nuclei other than transition-metal guests' own, the method passed its check against 73 measured couplings of 45 centres: HSE06's median error in a coupling's size was 7%, with 65 within 30%. DD-PBE0's was 7%, r²SCAN's 10% and PBEsol's 19%. HSE06's median error in 16 measured quadrupole couplings' sizes was 8%, and 58 of 71 centres had the point group of their source's model. Signs weren't checked, and many of the measured values were read from abstracts or from others' tables. Another 8 measured centres have no finished calculation.", "known_error": "In tests in HSE06 on a few centres, the largest coupling of the atom with the most spin changed by up to 7% in a cell twice as large (5 centres, in SiC, AlN, Si₃N₄ and HfO₂), by up to 3% with a higher cutoff and finer grids (9 centres), and by under 1% when relaxed further (10). In the first two of those tests, weaker couplings changed by up to 11% and 6%. All of those were at the Γ point. For five more centres in smaller cells of InGaZnO₄, In₂O₃ and ZnO, three of them at a mean-value point, the higher cutoff and finer grids changed none by over 4%. In narrower gaps the spin reaches further, and the errors are larger: for Se⁺ in Si, in PBEsol, 512 sites on a mesh changed the nearest Si's coupling by about 20%, and a weaker one by over a factor of two. Each PAW file was tested on a few small radicals or free ions, against all-electron X2C in PySCF in the same functional, with the coupling's operator by our own code. Each isotope below has VASP's error in a for the worst test with s-like spin, and for the worst with pure p or d spin, whose a comes from polarisation alone, where there was such a test. Those errors are percentages of the all-electron HSE06 value, and a positive one lies on the side away from zero. With p or d spin, much of r²SCAN's and PBEsol's difference from HSE06 in a is this error in the core's treatment, so b and the atoms' spins compare the functionals more fairly. The field gradients weren't tested in that way. Quadrupole couplings of B, Zn, Ga, Ge and In may be somewhat off. Searching 61 defects again, with three times the random moves, found a lower state at 7 of their 183 stable charges (4%).", "definitions": "Couplings are for H = S·A·I, with the state's whole spin S, and include the sign of the isotope's magnetic moment. The isotropic part a is the contact term. The axial part b is half of the dipolar principal value of largest size, so an axial tensor has a + 2b along its axis and a − b across it. At g = 2, 28.0 MHz splits a line by 1 mT. Vzz is the electric field gradient's principal value of largest size, and η is |Vxx − Vyy|/|Vzz|. In the methods other than HSE06, b and Vzz are from the principal values whose axes lie nearest to HSE06's. An atom's spin is the net spin, in electrons, of all the space that is nearer to it than to any other atom, so a vacancy's is shared among its neighbours. The parts by angular momentum are those within its PAW sphere, which misses much of a diffuse orbital and can take in some of a neighbour's. Places are in Å from the defect's middle. They and the axes are in the Cartesian frame of the primitive cell below. A small v is a vacancy.", "notes": ["In the search this charge was never the lowest, at any Fermi level in the gap, so it would be seen only out of equilibrium, as after light or irradiation."], "structure_in_HSE06": {"in_words": "One Si lies 0.65 Å from a 7-fold site of Hf, with 3 O at 1.64 to 1.67 Å and 1 C at 1.85 Å. One C lies between the sites, with 1 O at 1.44 Å, 1 Si at 1.85 Å and 2 Hf at 2.37 to 2.75 Å. A 4-fold site of O is empty, 2.56 Å from the Si and 1.19 Å from the C. Those two atoms are 1.85 Å apart.", "atoms_as_element_x_y_z_spin": ["Si 0.87 0.70 0.90 0.02", "C -0.48 0.21 -0.27 0.73", "O -0.93 1.45 -0.85 0.11", "O 2.04 -0.45 1.03 0.00", "O 1.44 2.04 0.10 0.01", "O 0.98 1.18 2.50 0.00", "Hf -1.99 -1.98 0.40 0.01", "Hf -1.60 0.11 -2.35 0.00", "Hf 0.77 -2.53 -1.89 0.00", "O -2.64 -1.41 -1.53 0.00", "O 0.01 -1.02 -3.17 0.01", "O -0.84 -3.47 -0.87 0.00", "O -0.94 -1.11 2.04 0.03", "O -1.46 1.80 1.88 0.01", "O 1.41 -3.05 0.07 0.00", "Hf 2.78 0.10 3.00 0.00", "O 2.41 -1.37 -1.54 0.01"]}, "spin_on_all_atoms_by_element": {"HSE06": {"C": 0.73, "Hf": 0.03, "O": 0.21, "Si": 0.02}, "DD-PBE0": {"C": 0.73, "Hf": 0.04, "O": 0.21, "Si": 0.02}, "r²SCAN": {"C": 0.73, "Hf": 0.03, "O": 0.22, "Si": 0.02}, "PBEsol": {"C": 0.68, "Hf": 0.05, "O": 0.24, "Si": 0.03}}, "isotopes": {"¹³C": {"I": "1/2", "γ/2π_MHz/T": 10.708, "natural_abundance_percent": 1.07, "tests_on_radicals": {"with s-like spin": {"all_electron_a_in_HSE06_MHz": 288, "VASP's_error_percent": {"HSE06": 1, "r²SCAN": 9, "PBEsol": 5}}, "with pure p spin": {"all_electron_a_in_HSE06_MHz": 83.2, "VASP's_error_percent": {"HSE06": 5, "r²SCAN": 40, "PBEsol": 19}}, "VASP's_error_in_b_in_HSE06_percent": 3}}, "²⁹Si": {"I": "1/2", "γ/2π_MHz/T": -8.465, "natural_abundance_percent": 4.6832, "tests_on_radicals": {"with s-like spin": {"all_electron_a_in_HSE06_MHz": -416, "VASP's_error_percent": {"HSE06": 1, "r²SCAN": -5, "PBEsol": 2}}, "with pure p spin": {"all_electron_a_in_HSE06_MHz": -145, "VASP's_error_percent": {"HSE06": 3, "r²SCAN": -15, "PBEsol": 8}}, "VASP's_error_in_b_in_HSE06_percent": -1}}, "¹⁷O": {"I": "5/2", "γ/2π_MHz/T": -5.774, "Q_barn": -0.0256, "natural_abundance_percent": 0.038, "tests_on_radicals": {"with s-like spin": {"all_electron_a_in_HSE06_MHz": -275, "VASP's_error_percent": {"HSE06": 3, "r²SCAN": 15, "PBEsol": 6}}, "with pure p spin": {"all_electron_a_in_HSE06_MHz": -58.8, "VASP's_error_percent": {"HSE06": 5, "r²SCAN": 69, "PBEsol": 19}}, "VASP's_error_in_b_in_HSE06_percent": 2}}, "¹⁷⁷Hf": {"I": "7/2", "γ/2π_MHz/T": 1.728, "Q_barn": 3.37, "natural_abundance_percent": 18.6, "tests_on_radicals": {"with pure d spin": "none", "with s-like spin": {"all_electron_a_in_HSE06_MHz": 511, "VASP's_error_percent": {"HSE06": 10, "r²SCAN": 10, "PBEsol": 12}}, "VASP's_error_in_b_in_HSE06_percent": -7}}}, "about_the_shells": "No symmetry was imposed on the runs. The approximate point group has those of the crystal's operations that keep the nearby atoms within 0.07 Å (0.2 Å in a flexible network, if its bonds match), and the main spins and their couplings within 15%, in HSE06 or on a mesh if one was run. Spins and tensors are averaged over it, since the supercell and its k-point often have less symmetry than the defect. Where they split like nuclei by more than that, the group found is too low. A shell is the nuclei of one element that lie about as far from the defect's middle and whose principal values match within about 5% of the largest, by symmetry or by chance. Its values are their mean, and its place, neighbours and axis are those of one of them. Only the defect's own atoms, those with the most spin and the most strongly coupled are given, and none that lies nearly as close to the defect's image in the next cell. The values are for one frozen structure, whose spin can be gathered on fewer atoms than ESR finds. A real centre that hops or tunnels between like distortions shows their average, and one on another of the host's sites may differ.", "approximate_point_group": "C1", "shells": [{"nucleus": "¹³C", "count": 1, "role": "the defect's own and the one with the most spin in HSE06", "place_Å": "-0.48 0.21 -0.27", "neighbours": "1 O at 1.44 Å, 1 Si at 1.85 Å and 2 Hf at 2.37 to 2.75 Å", "spin_on_each_atom": {"HSE06": 0.734, "DD-PBE0": 0.73, "r²SCAN": 0.731, "PBEsol": 0.677}, "spin_in_its_sphere_in_HSE06": {"s": 0.027, "p": 0.37}, "isotropic_a_MHz": {"HSE06": 102, "DD-PBE0": 99.1, "r²SCAN": 169, "PBEsol": 78.9}, "core's_part_of_a_in_HSE06_MHz": -79.3, "axial_b_MHz": {"HSE06": 69.0, "DD-PBE0": 68.7, "r²SCAN": 71.2, "PBEsol": 62.9}, "principal_values_in_HSE06_MHz": [240, 35.3, 30.4], "axis_of_b_in_HSE06": "0.75 0.01 -0.66"}, {"nucleus": "²⁹Si", "count": 1, "role": "the defect's own", "place_Å": "0.87 0.70 0.90", "from_the_nearest_atom_with_the_most_spin_Å": 1.85, "neighbours": "3 O at 1.64 to 1.67 Å and 1 C at 1.85 Å", "spin_on_each_atom": {"HSE06": 0.024, "DD-PBE0": 0.024, "r²SCAN": 0.021, "PBEsol": 0.027}, "spin_in_its_sphere_in_HSE06": {"s": -0.004, "p": 0.001, "d": 0.009}, "isotropic_a_MHz": {"HSE06": 42.1, "DD-PBE0": 41.0, "r²SCAN": 42.8, "PBEsol": 34.8}, "axial_b_MHz": {"HSE06": -3.33, "DD-PBE0": -3.32, "r²SCAN": -3.35, "PBEsol": -3.39}, "principal_values_in_HSE06_MHz": [46.6, 44.3, 35.5], "axis_of_b_in_HSE06": "-0.35 0.18 0.92"}, {"nucleus": "¹⁷O", "count": 1, "place_Å": "-0.93 1.45 -0.85", "from_the_nearest_atom_with_the_most_spin_Å": 1.44, "neighbours": "1 C at 1.44 Å and 3 Hf at 2.12 to 2.37 Å", "spin_on_each_atom": {"HSE06": 0.106, "DD-PBE0": 0.107, "r²SCAN": 0.109, "PBEsol": 0.116}, "spin_in_its_sphere_in_HSE06": {"s": 0.002, "p": 0.077}, "isotropic_a_MHz": {"HSE06": -13.5, "DD-PBE0": -12.6, "r²SCAN": -25.9, "PBEsol": -6.19}, "core's_part_of_a_in_HSE06_MHz": 14.5, "axial_b_MHz": {"HSE06": -19.0, "DD-PBE0": -19.1, "r²SCAN": -18.3, "PBEsol": -19.6}, "principal_values_in_HSE06_MHz": [-51.5, 6.76, 4.38], "axis_of_b_in_HSE06": "0.79 -0.04 -0.61", "quadrupole_coupling_eQVzz/h_MHz": {"HSE06": -7.32, "DD-PBE0": -7.3, "r²SCAN": -7.33, "PBEsol": -6.82}, "η_in_HSE06": 0.35}, {"nucleus": "¹⁷O", "count": 1, "place_Å": "-0.94 -1.11 2.04", "from_the_nearest_atom_with_the_most_spin_Å": 2.7, "neighbours": "3 Hf at 2.06 to 2.14 Å", "spin_on_each_atom": {"HSE06": 0.026, "DD-PBE0": 0.026, "r²SCAN": 0.026, "PBEsol": 0.031}, "spin_in_its_sphere_in_HSE06": {"s": 0.002, "p": 0.017}, "isotropic_a_MHz": {"HSE06": -16.6, "DD-PBE0": -16.4, "r²SCAN": -17.4, "PBEsol": -14.9}, "core's_part_of_a_in_HSE06_MHz": 2.75, "axial_b_MHz": {"HSE06": -3.88, "DD-PBE0": -3.91, "r²SCAN": -4.07, "PBEsol": -4.29}, "principal_values_in_HSE06_MHz": [-24.4, -12.8, -12.6], "axis_of_b_in_HSE06": "-0.16 -0.69 0.71", "quadrupole_coupling_eQVzz/h_MHz": {"HSE06": -1.04, "DD-PBE0": -1.05, "r²SCAN": -1.13, "PBEsol": -1.08}, "η_in_HSE06": 0.8}, {"nucleus": "¹⁷⁷Hf", "count": 1, "place_Å": "0.71 2.73 -1.84", "from_the_nearest_atom_with_the_most_spin_Å": 3.19, "neighbours": "7 O at 2.02 to 2.30 Å", "spin_on_each_atom": {"HSE06": 0.006, "DD-PBE0": 0.006, "r²SCAN": 0.007, "PBEsol": 0.009}, "spin_in_its_sphere_in_HSE06": {"p": 0.001, "d": 0.005}, "isotropic_a_MHz": {"HSE06": 14.7, "DD-PBE0": 15.0, "r²SCAN": 15.6, "PBEsol": 17.9}, "axial_b_MHz": {"HSE06": 1.1, "DD-PBE0": 1.13, "r²SCAN": 1.06, "PBEsol": 1.38}, "principal_values_in_HSE06_MHz": [16.9, 13.8, 13.4], "axis_of_b_in_HSE06": "0.74 0.59 -0.32"}, {"nucleus": "¹⁷⁷Hf", "count": 1, "place_Å": "-2.00 3.14 0.42", "from_the_nearest_atom_with_the_most_spin_Å": 3.37, "neighbours": "7 O at 2.01 to 2.37 Å", "spin_on_each_atom": {"HSE06": 0.006, "DD-PBE0": 0.006, "r²SCAN": 0.006, "PBEsol": 0.008}, "spin_in_its_sphere_in_HSE06": {"p": 0.001, "d": 0.004}, "isotropic_a_MHz": {"HSE06": 10.2, "DD-PBE0": 10.3, "r²SCAN": 10.8, "PBEsol": 11.7}, "axial_b_MHz": {"HSE06": 1.5, "DD-PBE0": 1.54, "r²SCAN": 1.49, "PBEsol": 1.79}, "principal_values_in_HSE06_MHz": [13.2, 8.68, 8.62], "axis_of_b_in_HSE06": "-0.45 0.70 0.56"}, {"nucleus": "¹⁷O", "count": 1, "place_Å": "-1.46 1.80 1.88", "from_the_nearest_atom_with_the_most_spin_Å": 2.85, "neighbours": "3 Hf at 2.06 to 2.16 Å", "spin_on_each_atom": {"HSE06": 0.011, "DD-PBE0": 0.011, "r²SCAN": 0.011, "PBEsol": 0.012}, "spin_in_its_sphere_in_HSE06": {"s": 0.001, "p": 0.006}, "isotropic_a_MHz": {"HSE06": -5.59, "DD-PBE0": -5.53, "r²SCAN": -6.28, "PBEsol": -4.95}, "core's_part_of_a_in_HSE06_MHz": 0.96, "axial_b_MHz": {"HSE06": -1.57, "DD-PBE0": -1.58, "r²SCAN": -1.72, "PBEsol": -1.62}, "principal_values_in_HSE06_MHz": [-8.74, -4.05, -3.99], "axis_of_b_in_HSE06": "-0.38 0.63 0.68", "quadrupole_coupling_eQVzz/h_MHz": {"HSE06": 1.07, "DD-PBE0": 1.04, "r²SCAN": 0.98, "PBEsol": 0.89}, "η_in_HSE06": 0.1}, {"nucleus": "¹⁷O", "count": 1, "place_Å": "-3.20 -0.53 1.09", "from_the_nearest_atom_with_the_most_spin_Å": 3.13, "neighbours": "3 Hf at 2.01 to 2.13 Å", "spin_on_each_atom": {"HSE06": 0.013, "DD-PBE0": 0.014, "r²SCAN": 0.014, "PBEsol": 0.016}, "spin_in_its_sphere_in_HSE06": {"p": 0.008}, "isotropic_a_MHz": {"HSE06": -3.54, "DD-PBE0": -3.47, "r²SCAN": -4.38, "PBEsol": -2.91}, "core's_part_of_a_in_HSE06_MHz": 1.35, "axial_b_MHz": {"HSE06": -1.91, "DD-PBE0": -1.93, "r²SCAN": -2.15, "PBEsol": -2.08}, "principal_values_in_HSE06_MHz": [-7.37, -1.68, -1.59], "axis_of_b_in_HSE06": "0.77 0.47 -0.43", "quadrupole_coupling_eQVzz/h_MHz": {"HSE06": 0.66, "DD-PBE0": 0.62, "r²SCAN": 0.45, "PBEsol": 0.37}, "η_in_HSE06": 0.89}], "agreement_between_methods": {"about": "Each is against HSE06. The overlap is 1 − Σ|s − s′|/Σ(|s| + |s′|) over all atoms, and is 1 where their spins are the same. The counts and the mean are over the shells above that have a principal value of 5 MHz or more in HSE06, and the mean is of the changes' sizes, in the principal value whose axis lies nearest to that of HSE06's largest. DD-PBE0 has nearly HSE06's share of exact exchange in this host, so their agreement is little test.", "DD-PBE0": {"overlap_of_the_atoms'_spins": 1.0, "shells_with_the_same_sign_of_a": "8 of 8", "same_strongest_shell": true, "mean_change_in_the_largest_principal_value_percent": 1}, "r²SCAN": {"overlap_of_the_atoms'_spins": 0.99, "shells_with_the_same_sign_of_a": "8 of 8", "same_strongest_shell": true, "mean_change_in_the_largest_principal_value_percent": 12}, "PBEsol": {"overlap_of_the_atoms'_spins": 0.94, "shells_with_the_same_sign_of_a": "8 of 8", "same_strongest_shell": true, "mean_change_in_the_largest_principal_value_percent": 12}}, "host_crystal": {"space_group": "P2_1/c", "primitive_cell_Å": ["5.1136 0.0000 -0.0068", "0.0000 5.1816 0.0000", "-0.8647 0.0000 5.2237"], "supercell_matrix": [[-1, 2, -1], [1, 2, 1], [2, -1, -1]], "nearest_image_Å": 12.4}, "run_times": ["a rough start in PBEsol or PBEsol+U, an HSE06 relaxation, and the couplings in HSE06 and then in the three other methods, in VASP (144 atoms): 9,388 s on 16 vCPUs (AMD EPYC)."]}